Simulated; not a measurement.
{"formula": "Cd3(CO3)(SeO3)(OH)2", "space_group": "Pnma", "property": "effective masses", "method": {"name": "r²SCAN+rVV10 without spin–orbit coupling or phonons, as the bare bands' conductivity masses, averaged over each edge's carriers at 300 K", "program": "The DFT code and BoltzTraP2 26.3.1", "known_error": "We have no test on bands as narrow as its holes', whose masses depend strongly on the functional, and whose real carriers often hop as small polarons, while in our tests the electrons' masses of 12 semiconductors were 8% off HSE06's."}, "notes": ["A carrier's mass is the harmonic mean over directions.", "The distance to the next band is the least at one k-point, among the states within 0.1 eV of the edge.", "Coordinates of k are in the reciprocal axes of the conventional cell.", "The remaining notes are on the crystal's structure and ground state.", "The gap in r²SCAN+rVV10 is typically 20 to 30% too narrow, by our tests."], "caution": "Some of these results are doubtful; see the notes after them.", "structure": {"cell": {"a": 6.519, "b": 10.455, "c": 10.305}, "sites": [["Cd", "4c", 0.2547, 0.25, 0.1237], ["Cd", "8d", 0.0288, 0.5456, 0.3323], ["H", "8d", 0.1391, 0.0087, 0.0927], ["C", "4c", 0.1253, 0.25, 0.8518], ["Se", "4c", 0.2498, 0.25, 0.4751], ["O", "4c", 0.0468, 0.25, 0.7367], ["O", "4c", 0.3828, 0.25, 0.3346], ["O", "8d", 0.0738, 0.1293, 0.4594], ["O", "8d", 0.1622, 0.1435, 0.9095], ["O", "8d", 0.2078, 0.0362, 0.1709]], "relaxed_in": "r²SCAN+rVV10", "starting_structure": "a measured one from the Crystallography Open Database"}, "values": {"electron_mass_mₑ": 0.88, "electron_masses_by_direction_mₑ": {"along c": 0.7, "along b": 0.72, "along a": 1.7}, "electron_density_of_states_mass_mₑ": 0.98, "effective_density_of_conduction_states_at_300_K_per_cm3": 2.4e+19, "conduction_bottom_at": "Γ", "distance_to_the_next_conduction_band_eV": 0.64, "hole_mass_mₑ": 10, "hole_masses_by_direction_mₑ": {"along b": 7.9, "along c": 12, "along a": 14}, "hole_density_of_states_mass_mₑ": 9.9, "effective_density_of_valence_states_at_300_K_per_cm3": 7.8e+20, "valence_top_at": "near k = (0, 0, 0.3)", "distance_to_the_next_valence_band_eV": 0.0}, "ground_state": {"method": "r²SCAN+rVV10", "program": "dft", "energy_above_hull_meV_per_atom": 0, "magnetic_order": "none"}, "notes_on_the_results": {"notes": ["The valence band comes within 0.02 eV of its top at Γ too.", "HSE06 puts the valence top at zone-boundary point k = (0, 0.5, 0.5), so the holes' masses may differ from these."]}, "run_times": {"this_property": ["r²SCAN+rVV10 single point with band energies, 6 runs (60 atoms, 16 k-points): from 9 s (bands at 1 k-point) to 3.8 min (bands at 320 k-points) on 16 vCPUs (AMD EPYC), summing to 11 min.", "BoltzTraP2, band interpolation and Boltzmann transport (60 atoms, 14 bands, 347 irreducible k-points): 6 s on 4 vCPUs (Intel Xeon).", "Together these used 2.9 vCPU-hours."]}}